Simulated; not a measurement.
{"material": "amorphous Si₂N₂O", "defect": "S in place of N", "method": "These results are calculated by density functional theory, in the hybrid HSE06 unless a key names another functional. The film is modelled by 6 periodic cells, with no surface, which were chosen from 32 for a low energy, a wide gap and few dangling bonds. First the learned potential PET-MAD-S 1.6 quenched 1 from the melt at about 60 K/ps, with springs to keep hot anions from pairing; learned NEP potentials quenched 5 from the melt at about 4 K/ps and a chosen density, with springs against gas molecules, and the learned PET-MAD-S 1.6 annealed those. r²SCAN then aged each by keeping whichever of over 100 local disturbances lowered it, and r²SCAN+rVV10 relaxed it to zero stress. Plain r²SCAN then relaxed its atoms once more. Each site is a random N atom of a cell. The film only relaxes about the defect, and isn't melted or annealed with it, so an impurity that was there during growth may be bonded otherwise. Our plane-wave PAW DFT code relaxed each charge at fixed volume and spin, first in r²SCAN (500 eV) from distorted starts and from the neighbouring charges' structures, and then in HSE06 (450 eV) from the best of those, at the k-point (¼, ¼, ¼), with Γ too for the band edges. Spin–orbit coupling and zero-point motion are left out. Charged cells have Kumagai and Oba's correction, and vertical levels that of Gake et al., both in our own code, with the film's dielectric constants from perturbation theory in r²SCAN, at Γ in one to three of its cells.", "known_error": "In our tests, mostly on vacancies, H and main-group guests in oxides and nitrides, a site's thermodynamic level in HSE06 moved by 0.05 eV in VASP at the same structures (root mean square), by 0.2 in a cell four times as large, and by 0.2 with 60% more starts, which moved a mean of six sites by 0.1. Most hardly moved, and a few by 1 eV or more. Those starts moved HSE06's vertical levels by 0.4 eV, and formation energies in both HSE06 and r²SCAN by 0.2, apart from two sites in Si₃N₄. Where we compared them, HSE06's gaps of such cells lay from about 1.5 eV under measured ones (SiO₂ and AlN) to about 1 over (Nb₂O₅), so whether a level near an edge is in a real film's gap isn't settled.", "check_against_measurements": "We found no measured level of an identified defect in an amorphous nitride. In HSE06, eleven vertical levels in amorphous oxides were 0.9 eV from measured absorption, photoemission and detrapping energies (root mean square), which misses our bar of 0.6, though an absorption also has the attraction that these leave out. The error in a change was 1.2 eV, against 2.1 for predicting none. HSE06's thermodynamic levels in two silicate glasses failed against redox potentials in melts: under 80% of pairs were in order, and changes were worse than predicting none. A melt compensates each charge and these cells don't, and the errors follow the defect's charge, by about 1 eV for each unit.", "warnings": ["Some of these results are doubtful; see the notes after them."], "definitions": "A level is the Fermi level at which two relaxed charges are equal in energy, whatever barrier lies between them. A vertical level keeps the atoms of its first charge, and has no attraction between electron and hole. Each method's edges are its own highest filled and lowest empty levels of the same cell with nothing added. They can be tail states, and they and the film's own traps can lie on the miscoordinated atoms that a fast quench leaves. U is the level at which a charge gains an electron less that at which it loses one. It is given only at sites where every carrier is on or beside the defect, so its mean needn't be the difference of the mean levels. A carrier counts as spread if under about half of it lies in a sphere of 15 atoms' volume. So small a cell can't hold a shallow, hydrogen-like state. A state with no unpaired electron is spin-restricted. Each method has its own state of each charge, which is the lowest that it found, except that one with a spread carrier has to be 0.7 eV lower to count, and one with a carrier trapped elsewhere 0.5 eV. Charges that weren't tried can be lower, as the film itself can trap further carriers. A bond is any contact within 0.45 Å of the covalent radii's sum that no third atom bridges at over 80°. Formation energies have the Fermi level at the method's own valence edge, and exchange atoms with orthorhombic S₈ and N₂ molecules. They leave out what the glass itself gained, where undoing the defect shows a gain. An atom's spin or share is that in its Voronoi cell.", "charges_tried": ["+2", "+1", "0", "−1"], "site": "2 of 6", "place_angstrom": [4.14, 2.52, 3.79], "bonds_of_the_N_that_was_there_in_r2scan": "Si at 1.65, Si at 1.69, Si at 1.84 Å", "the_host_cells_atoms_by_number_of_bonds_in_r2scan": {"N": {"3": 44}, "O": {"2": 21, "3": 1}, "Si": {"4": 43, "5": 1}}, "structure_before_relaxing_made_from_the_r2scan_host": {"lattice_angstrom": [[11.263, -0.016, 0.034], [-0.017, 10.903, 0.056], [0.034, 0.056, 10.665]], "positions_angstrom": {"N1": [6.02, 0.72, 3.54], "N2": [8.65, 7.94, 7.77], "N3": [4.71, 7.51, 4.01], "N4": [7.74, 3.04, 8.18], "N5": [6.32, 3.41, 5.76], "N6": [2.37, 7.29, 5.45], "N7": [6.5, 10.7, 0.97], "N8": [9.62, 5.68, 1.91], "N9": [10.69, 3.6, 8.2], "N10": [6.73, 6.62, 5.93], "N11": [1.25, 10.53, 1.09], "N12": [2.36, 8.03, 0.31], "N13": [1.79, 3.39, 8.07], "N14": [4.74, 6.95, 9.86], "N15": [2.64, 7.97, 8.29], "N16": [6.69, 5.69, 8.48], "N17": [4.61, 8.49, 6.54], "N18": [7.08, 6.24, 0.83], "N19": [3.99, 10.61, 2.2], "N20": [11.16, 1.14, 9.6], "N21": [6.16, 3.87, 10.51], "N22": [10.05, 3.63, 3.53], "N23": [0.13, 8.1, 6.72], "N24": [7.45, 0.67, 6.04], "N25": [9.88, 1.01, 4.5], "N26": [3.45, 3.3, 0.99], "N27": [0.91, 2.76, 0.24], "N28": [10.05, 10.53, 7.37], "N29": [9.3, 9.41, 5.38], "N30": [0.41, 9.38, 9.29], "N31": [7.08, 8.58, 10.02], "N32": [9.05, 10.04, 9.87], "N33": [0.37, 3.45, 5.36], "N34": [3.88, 5.75, 7.33], "N35": [4.93, 4.99, 4.56], "N36": [2.87, 6.47, 2.73], "N37": [0.07, 6.18, 4.13], "N38": [4.34, 9.75, 10.13], "N39": [4.3, 4.11, 8.98], "N40": [4.5, 10.82, 5.25], "N41": [9.05, 2.83, 6.14], "N42": [6.81, 9.15, 4.66], "N43": [0.33, 7.7, 1.61], "O44": [0.87, 5.58, 6.73], "O45": [2.13, 9.99, 6.81], "O46": [8.67, 4.71, 10.08], "O47": [5.34, 8.25, 1.4], "O48": [2.15, 9.01, 3.32], "O49": [10.62, 1.09, 1.84], "O50": [9.45, 7.24, 10.31], "O51": [1.65, 5.37, 0.57], "O52": [4.24, 11.06, 7.78], "O53": [6.55, 0.19, 8.98], "O54": [9.15, 7.69, 3.39], "O55": [7.66, 3.94, 2.01], "O56": [3.64, 3.22, 6.32], "O57": [5.13, 4.85, 2.14], "O58": [8.9, 5.35, 7.1], "O59": [8.79, 10.11, 2.89], "O60": [8.21, 1.54, 2.19], "O61": [2.38, 0.68, 3.57], "O62": [4.5, 1.57, 9.88], "O63": [5.68, 2.27, 1.63], "O64": [7.86, 5.13, 4.17], "O65": [1.39, 3.97, 2.74], "Si66": [9.17, 3.78, 7.54], "Si67": [4.98, 9.83, 1.1], "Si68": [5.76, 7.96, 5.31], "Si69": [3.78, 10.08, 6.59], "Si70": [7.27, 4.25, 9.29], "Si71": [7.35, 10.28, 10.2], "Si72": [10.47, 6.95, 2.75], "Si73": [2.31, 10.43, 2.49], "Si74": [4.16, 0.69, 3.67], "Si75": [7.44, 2.35, 6.53], "Si76": [3.55, 8.22, 9.74], "Si77": [7.74, 6.49, 7.34], "Si78": [1.84, 6.79, 1.35], "Si79": [8.65, 8.37, 9.45], "Si80": [8.77, 5.95, 0.44], "Si81": [2.97, 7.76, 3.92], "Si82": [6.52, 4.7, 1.21], "Si83": [4.6, 3.12, 10.29], "Si84": [6.26, 10.78, 5.0], "Si85": [4.7, 3.4, 5.12], "Si86": [1.82, 3.86, 1.15], "Si87": [3.39, 7.29, 6.86], "Si88": [8.44, 8.99, 4.02], "Si89": [8.8, 4.58, 2.96], "Si90": [10.44, 10.63, 9.03], "Si91": [3.3, 4.08, 7.65], "Si92": [0.54, 2.77, 9.19], "Si93": [6.69, 1.04, 2.08], "Si94": [9.17, 0.13, 5.87], "Si95": [4.92, 0.19, 9.16], "Si96": [4.42, 5.98, 3.3], "Si97": [4.96, 5.7, 8.7], "Si98": [6.57, 5.06, 5.15], "Si99": [0.39, 1.11, 0.57], "Si100": [9.43, 0.71, 2.86], "Si101": [6.05, 7.44, 0.16], "Si102": [0.29, 4.42, 3.88], "Si103": [0.62, 4.0, 6.96], "Si104": [0.92, 8.96, 0.34], "Si105": [0.73, 6.83, 5.68], "Si106": [1.29, 8.92, 7.8], "Si107": [9.85, 8.82, 6.84], "Si108": [4.48, 3.11, 2.29], "Si109": [10.15, 2.64, 4.91], "S110": [4.14, 2.52, 3.79]}}, "gap_in_hse06_ev": 4.63, "gap_in_r2scan_ev": 3.67, "levels": [{"charges": "+2/+1", "above_valence_edge_in_hse06_ev": -0.38, "below_conduction_edge_in_hse06_ev": 5.0, "above_valence_edge_in_r2scan_ev": -0.8, "notes_on_hse06": ["Here it lies below the valence edge, so charge +2 is at best metastable.", "Here a carrier lies mainly on the film's atoms beyond the defect's first neighbours at charge +2, in a trap that the film has anyway or that the defect made."]}, {"charges": "+1/0", "above_valence_edge_in_hse06_ev": 2.78, "below_conduction_edge_in_hse06_ev": 1.85, "above_valence_edge_in_r2scan_ev": 1.97}, {"charges": "0/−1", "above_valence_edge_in_hse06_ev": 2.41, "below_conduction_edge_in_hse06_ev": 2.21, "above_valence_edge_in_r2scan_ev": 1.77}, {"charges": "+1/−1", "above_valence_edge_in_hse06_ev": 2.6, "below_conduction_edge_in_hse06_ev": 2.03, "above_valence_edge_in_r2scan_ev": 1.87}], "vertical_levels": [{"from_charge": "0", "to_charge": "+1", "above_valence_edge_in_hse06_ev": 0.62, "below_conduction_edge_in_hse06_ev": 4.01}, {"from_charge": "0", "to_charge": "−1", "above_valence_edge_in_hse06_ev": 3.79, "below_conduction_edge_in_hse06_ev": 0.84}, {"from_charge": "−1", "to_charge": "0", "above_valence_edge_in_hse06_ev": 1.23, "below_conduction_edge_in_hse06_ev": 3.4}], "u_by_charge_in_hse06_ev": {"0": -0.37}, "states_in_hse06": [{"charge": "+2", "unpaired_electrons": 1, "carriers": "some trapped elsewhere in the film", "formation_energy_in_r2scan_ev": 2.04, "correction_included_in_hse06_ev": 1.16, "bonds_of_the_added_S": "Si at 2.05, Si at 2.11, Si at 2.35 Å", "atoms_with_most_spin": [{"atom": "N42", "spin": 0.5, "from_the_added_atom_angstrom": 5.5, "bonds": "Si at 1.80, Si at 1.81, Si at 1.82 Å"}, {"atom": "N29", "spin": 0.35, "from_the_added_atom_angstrom": 7.1, "bonds": "Si at 1.67, Si at 1.71, Si at 1.77 Å"}], "unpaired_electrons_tried_in_either_method": [1], "starts": {"HSE06": 2, "r²SCAN": 12}, "largest_force_ev_per_angstrom": 0.035, "relaxed_positions_of_atoms_that_moved_over_0.15_angstrom": {"N1": [5.87, 0.66, 3.55], "N5": [6.48, 3.5, 5.74], "N19": [3.91, 10.45, 2.18], "N29": [9.08, 9.41, 5.44], "N35": [5.07, 5.07, 4.56], "N39": [4.26, 4.2, 9.09], "N41": [9.12, 2.72, 6.22], "O56": [3.9, 3.19, 6.56], "O60": [8.12, 1.55, 2.35], "O61": [2.33, 0.47, 3.58], "O63": [5.64, 2.34, 1.79], "O64": [7.97, 5.26, 4.14], "Si73": [2.22, 10.29, 2.44], "Si74": [4.09, 0.38, 3.65], "Si85": [4.84, 3.59, 5.34], "Si98": [6.72, 5.15, 5.13], "Si108": [4.43, 3.25, 2.25], "S110": [3.53, 2.64, 3.99]}}, {"charge": "+1", "unpaired_electrons": 0, "lowest_of_the_charges_tried_at_fermi_levels": "below 2.60 eV", "formation_energy_in_r2scan_ev": 1.24, "correction_included_in_hse06_ev": 0.36, "bonds_of_the_added_S": "Si at 2.05, Si at 2.11, Si at 2.36 Å", "unpaired_electrons_tried_in_either_method": [0], "starts": {"HSE06": 1, "r²SCAN": 11}, "largest_force_ev_per_angstrom": 0.033, "relaxed_positions_of_atoms_that_moved_over_0.15_angstrom": {"N1": [5.87, 0.72, 3.57], "N5": [6.48, 3.48, 5.74], "N19": [3.92, 10.45, 2.19], "O48": [2.05, 8.89, 3.29], "O56": [3.88, 3.18, 6.55], "O60": [8.12, 1.56, 2.34], "O61": [2.34, 0.46, 3.61], "O63": [5.63, 2.34, 1.76], "Si73": [2.23, 10.29, 2.45], "Si74": [4.1, 0.38, 3.67], "Si85": [4.84, 3.56, 5.33], "Si98": [6.7, 5.14, 5.13], "Si108": [4.42, 3.24, 2.24], "S110": [3.51, 2.65, 3.97]}}, {"charge": "0", "unpaired_electrons": 1, "carriers": "on or beside the defect", "formation_energy_in_r2scan_ev": 3.21, "bonds_of_the_added_S": "Si at 2.07, Si at 2.09, Si at 2.58 Å", "shortest_new_or_shortened_unbridged_contacts_between_the_films_cations": ["Si74–Si108 at 2.41 Å"], "atoms_with_most_spin": [{"atom": "Si108", "spin": 0.35, "from_the_added_atom_angstrom": 2.1, "bonds": "O at 1.62, N at 1.67, S at 2.09, Si at 2.41 Å"}, {"atom": "S110", "spin": 0.16}, {"atom": "Si74", "spin": 0.13, "from_the_added_atom_angstrom": 2.6, "bonds": "N at 1.73, N at 1.76, O at 1.77, N at 1.83, Si at 2.41, S at 2.58 Å"}], "other_minima": [{"uncorrected_energy_over_this_in_hse06_ev": 0.15, "unpaired_electrons": 1}], "unpaired_electrons_tried_in_either_method": [1], "starts": {"HSE06": 2, "r²SCAN": 13}, "largest_force_ev_per_angstrom": 0.014, "relaxed_positions_of_atoms_that_moved_over_0.15_angstrom": {"N5": [6.54, 3.5, 5.66], "N18": [7.18, 6.23, 0.71], "N19": [3.92, 10.27, 2.23], "N35": [5.15, 5.01, 4.4], "N39": [4.18, 4.26, 9.24], "O48": [1.98, 8.89, 3.37], "O55": [7.53, 4.03, 2.16], "O56": [4.15, 3.2, 6.71], "O57": [5.1, 5.35, 1.87], "O61": [2.33, 0.47, 3.52], "O64": [8.07, 5.35, 4.18], "Si73": [2.22, 10.22, 2.45], "Si74": [4.09, 0.37, 3.62], "Si85": [4.87, 3.6, 5.32], "Si91": [3.36, 4.08, 7.81], "Si98": [6.74, 5.16, 5.06], "Si108": [4.11, 2.41, 2.34], "S110": [3.32, 2.75, 4.25]}}, {"charge": "−1", "unpaired_electrons": 0, "carriers": "on or beside the defect", "lowest_of_the_charges_tried_at_fermi_levels": "above 2.60 eV", "formation_energy_in_r2scan_ev": 4.98, "correction_included_in_hse06_ev": 0.15, "bonds_of_the_added_S": "Si at 2.05, Si at 2.16 Å", "shortest_new_or_shortened_unbridged_contacts_between_the_films_cations": ["Si74–Si108 at 2.22 Å"], "other_minima": [{"uncorrected_energy_over_this_in_hse06_ev": 0.12, "unpaired_electrons": 0}], "unpaired_electrons_tried_in_either_method": [0, 2], "starts": {"HSE06": 2, "r²SCAN": 25}, "largest_force_ev_per_angstrom": 0.02, "relaxed_positions_of_atoms_that_moved_over_0.15_angstrom": {"N5": [6.55, 3.5, 5.66], "N18": [7.18, 6.23, 0.72], "N19": [3.9, 10.21, 2.25], "N26": [3.43, 3.23, 1.14], "N35": [5.21, 5.03, 4.4], "N39": [4.17, 4.27, 9.3], "O48": [1.94, 8.87, 3.4], "O55": [7.52, 4.06, 2.21], "O56": [4.25, 3.19, 6.79], "O57": [5.09, 5.37, 1.87], "O61": [2.29, 0.48, 3.55], "O63": [5.61, 2.38, 1.78], "O64": [8.12, 5.38, 4.23], "O65": [1.19, 4.02, 2.63], "Si73": [2.21, 10.22, 2.5], "Si74": [4.11, 0.45, 3.53], "Si83": [4.63, 3.15, 10.49], "Si85": [4.85, 3.64, 5.34], "Si91": [3.39, 4.07, 7.84], "Si98": [6.77, 5.16, 5.08], "Si108": [4.09, 2.4, 2.48], "S110": [3.16, 3.12, 4.29]}}], "notes_on_the_results": {"warnings": ["In Si₃N₄, in both HSE06 and r²SCAN, a longer search lowered a few sites of defects in place of N by 2 eV or more, as the network rebonded about them, so these formation energies are the least settled."]}}